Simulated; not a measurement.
{"property": "binding energies and charge levels of a defect pair", "host": "4H-SiC", "formula": "SiC", "space_group": "P6_3mc", "defect": "As on a site of Si next to an interstitial N", "symbol": "As_Si–N_i", "method": "The defects' values and the gaps are calculated by DFT, and not measured. The main ones are the hybrid HSE06's, with r²SCAN's beside them where those were obtained. The program is the DFT code, a plane-wave PAW code, at 420 eV, with one mean-value k-point in each supercell. In every functional the cell is held at r²SCAN's lattice, and the host's sites and the distances between them are r²SCAN's. At each charge r²SCAN relaxed many starts in the small cell (sites, bonds made or broken, spins and random moves), and the best of those in the main cell. HSE06 then relaxed the best few at the charges that might be stable, with further starts where a carrier might settle on one atom. In the main cell the lowest states' energies add r²SCAN's change from that k-point to a 2×2×2 mesh. Charged cells have Kumagai and Oba's correction (Phys. Rev. B 89, 195205), by our own code, with the static permittivity. Band edges are the perfect crystal's in the same functional, a hybrid's from a coarse mesh plus r²SCAN's change to a fine one, and they aren't shifted to the measured gap. As a check of the size, r²SCAN's lowest structures were relaxed again in the large cell. There is no spin–orbit coupling, dispersion term or vibrational energy. Each run's spin is collinear and fixed. Open shells with no net spin were tried only on dangling bonds in a covalent crystal, or where some moments had turned over by themselves. Holes on separate anions were mostly tried only with parallel spins, so their net spin is undecided.", "known_error": "Against 60 measured levels of pairs, most of them in Si and none a deep one in an oxide, this method's HSE06 missed by 0.09 eV on average and by at most 0.42, so close levels or spins may be in the wrong order, and 14 of the 60 came out metastable or at or beyond a band's edge. Against 18 measured binding energies HSE06 missed by 0.21 eV on average and by at most 0.74, nearly always binding too strongly. Other functionals' values weren't checked against measurements. Levels in wide-gap oxides and nitrides are probably less sure, since they move with the share of exact exchange. The large cell moved about 95% of r²SCAN's levels and bindings by 0.09 eV or less, though it tends to move a layered host's further. Searching 61 defects again, with three times the random moves, found a lower state in HSE06 for 5 of them, by 0.2 to 0.5 eV, and at 7 of 183 stable charges.", "definitions": "The two parts are nearest neighbours of their kinds of site, and an interstitial lies beside its partner or on an atom beside it. A binding energy is the separate parts' energy less the pair's, so it's positive where they attract. At a fixed charge the parts share it in the cheapest way that their counted states allow, which may leave a hole (h⁺) or an electron (e⁻) to the crystal. At a given Fermi level each has its own stable charge, and electrons come and go at that level. A neutral defect is the lowest of its neutral state and its charged ones with their carriers given to the crystal, at the band's edge or self-trapped. Each charge has the lowest sites, shape and spin that were found for it, so a level may join states on unlike sites. Levels are thermodynamic. Stable charges, structures and unlabelled values are HSE06's. A level at or just beyond an edge is of a localised state, and may lie inside the real gap, above all where HSE06's is too narrow. Another functional's values are for the same charges, from its own valence band, and may lie outside its own gap. They're left out where no such state was obtained in it, or its lowest isn't counted. A state isn't counted if a carrier has over 30% of its weight spread on the far half of the atoms, so shallow, hydrogen-like levels are missing, and such a donor or acceptor shows as charged across the gap. Nor is one in which the host breaks down at an extreme charge, by joining its anions with more holes than the parts bring or by further atoms leaving their sites, though most that have a milder charge's shape do count, as do most pairs with v_O at +2. Such states weren't searched in full. A state's energy is its cell's less the perfect cell's, with its electrons exchanged at the valence band's top and no reservoir for its atoms. Its nearest atoms are in Å from its middle. An atom's moment is the spin in its share of the cell, which can be a neighbour's dangling bond's. A small v is a vacancy.", "notes_with_values_in_HSE06_unless_they_name_another_method": ["Some of these results are doubtful; see the notes after them."], "band_gap_eV": {"HSE06": 3.14, "r2SCAN": 2.6}, "binding_energies": {"at_fixed_charge": [{"reaction": "As_Si(+1) + N_i(+1) → As_Si–N_i(+2)", "binding_eV": {"HSE06": -0.59, "r2SCAN": -0.55, "r2SCAN_in_the_large_cell": -0.53}}, {"reaction": "As_Si(+1) + N_i(0) → As_Si–N_i(+1)", "binding_eV": {"HSE06": 0.12, "r2SCAN": 0.12, "r2SCAN_in_the_large_cell": 0.13}}, {"reaction": "As_Si(+1) + N_i(-1) → As_Si–N_i(0)", "binding_eV": {"HSE06": 0.52, "r2SCAN": 0.52, "r2SCAN_in_the_large_cell": 0.5}}], "by_fermi_level_in_HSE06": [{"fermi_level": "the valence band's top", "reaction": "As_Si(+1) + N_i(+2) + e⁻ → As_Si–N_i(+2)", "binding_eV": {"HSE06": -0.71}}, {"fermi_level": "mid-gap", "reaction": "As_Si(+1) + N_i(0) → As_Si–N_i(+1)", "binding_eV": {"HSE06": 0.12}}, {"fermi_level": "the conduction band's bottom", "reaction": "As_Si(+1) + N_i(-1) → As_Si–N_i(0)", "binding_eV": {"HSE06": 0.52}}], "between_neutral_defects_in_HSE06": {"binding_eV": {"HSE06": 1.61}, "with_their_carriers_in_the_crystal": ["As_Si(+1)"]}}, "stable_charges_in_HSE06": [2, 1, 0], "charge_transition_levels": [{"transition": "(+2/+1)", "above_valence_band_eV": {"HSE06": 0.26, "r2SCAN": -0.1, "r2SCAN_in_the_large_cell": -0.1}, "below_conduction_band_in_HSE06_eV": 2.88}, {"transition": "(+1/0)", "above_valence_band_eV": {"HSE06": 1.65, "r2SCAN": 1.32, "r2SCAN_in_the_large_cell": 1.3}, "below_conduction_band_in_HSE06_eV": 1.49}], "parts_alone": {"As_Si": {"stable_charges_in_HSE06": [1], "charge_transition_levels": []}, "N_i": {"stable_charges_in_HSE06": [2, 1, 0, -1], "charge_transition_levels": [{"transition": "(+2/+1)", "above_valence_band_eV": {"HSE06": 0.12, "r2SCAN": -0.16, "r2SCAN_in_the_large_cell": -0.16}, "below_conduction_band_in_HSE06_eV": 3.02}, {"transition": "(+1/0)", "above_valence_band_eV": {"HSE06": 0.96, "r2SCAN": 0.57, "r2SCAN_in_the_large_cell": 0.55}, "below_conduction_band_in_HSE06_eV": 2.18}, {"transition": "(0/-1)", "above_valence_band_eV": {"HSE06": 2.05, "r2SCAN": 1.71, "r2SCAN_in_the_large_cell": 1.68}, "below_conduction_band_in_HSE06_eV": 1.09}]}}, "states": [{"method": "HSE06, with r²SCAN's change to the finer mesh in its energy", "charge": 4, "stable_for_fermi_levels_eV": null, "net_spin_μB": 0, "structure": "One N lies 0.65 Å from a 4-fold site of C, with 1 C at 1.21 Å and 2 Si at 1.90 Å. One As lies 0.35 Å from a 4-fold site of Si, with 4 C at 1.86 to 2.00 Å. Those two atoms are 2.72 Å apart. Of the host's other atoms, these have drawn apart: Si–C from 1.89 to 2.60 Å and Si–C from 1.89 to 2.60 Å.", "energy_eV": {"HSE06": -4598.512}, "of_which_Kumagai_Oba_correction_eV": 3.045}, {"method": "HSE06, with r²SCAN's change to the finer mesh in its energy", "charge": 3, "stable_for_fermi_levels_eV": null, "net_spin_μB": 1, "structure": "One N lies 0.71 Å from a 4-fold site of C, with 1 C at 1.25 Å and 2 Si at 1.86 Å. One As lies on a 4-fold site of Si, with 4 C at 1.88 to 1.95 Å. Those two atoms are 2.67 Å apart. Of the host's other atoms, these have drawn apart: Si–C from 1.89 to 2.57 Å and Si–C from 1.89 to 2.57 Å. Its largest moments, in μB, are 0.45 on N and 0.10 on C.", "energy_eV": {"HSE06": -4599.759}, "of_which_Kumagai_Oba_correction_eV": 1.855}, {"method": "HSE06, with r²SCAN's change to the finer mesh in its energy", "charge": 2, "stable_for_fermi_levels_eV": [0.0, 0.26], "net_spin_μB": 0, "structure": "One N lies 0.72 Å from a 4-fold site of C, with 1 C at 1.28 Å and 2 Si at 1.76 to 1.80 Å. One As lies on a 4-fold site of Si, with 4 C at 1.89 to 1.91 Å. Those two atoms are 2.66 Å apart. Of the host's other atoms, these have drawn apart: Si–C from 1.89 to 2.55 Å and C–Si from 1.88 to 2.50 Å.", "energy_eV": {"HSE06": -4600.333}, "of_which_Kumagai_Oba_correction_eV": 0.915, "nearest_atoms": ["N 0.85 0.82 -0.60", "As -0.85 -0.82 0.60", "C 0.89 -0.20 0.18", "Si 0.84 0.37 -2.30", "Si 0.86 2.29 0.43", "C -0.73 -2.54 -0.16", "C -0.73 -0.68 2.48", "C -2.24 0.25 -0.15", "C 0.84 2.14 -2.79"], "next_state_found": {"method": "HSE06, with r²SCAN's change to the finer mesh in its energy", "higher_by_eV": {"HSE06": 0.1}, "net_spin_μB": 0, "structure": "One N lies 0.74 Å from a 4-fold site of C, with 1 C at 1.29 Å and 2 Si at 1.78 Å. One As lies on a 4-fold site of Si, with 4 C at 1.89 to 1.93 Å. Those two atoms are 2.61 Å apart. Of the host's other atoms, these have drawn apart: Si–C from 1.89 to 2.53 Å and Si–C from 1.89 to 2.52 Å."}}, {"method": "HSE06, with r²SCAN's change to the finer mesh in its energy", "charge": 1, "stable_for_fermi_levels_eV": [0.26, 1.65], "net_spin_μB": 1, "structure": "One N lies 0.77 Å from a 4-fold site of C, with 1 C at 1.35 Å and 2 Si at 1.70 to 1.72 Å. One As lies on a 4-fold site of Si, with 4 C at 1.84 to 1.92 Å. Those two atoms are 2.65 Å apart. Of the host's other atoms, these have drawn apart: Si–C from 1.89 to 2.48 Å and C–Si from 1.88 to 2.51 Å. Its largest moments, in μB, are 0.66 on C.", "energy_eV": {"HSE06": -4600.076}, "of_which_Kumagai_Oba_correction_eV": 0.284, "nearest_atoms": ["N 0.83 0.84 -0.60", "As -0.83 -0.84 0.60", "C 0.86 -0.26 0.16", "Si 0.83 0.37 -2.24", "Si 0.84 2.23 0.41", "C -0.75 -2.58 -0.14", "C -0.75 -0.72 2.50", "C -2.25 0.22 -0.13", "C 0.83 2.13 -2.79"], "next_state_found": {"method": "HSE06, with r²SCAN's change to the finer mesh in its energy", "higher_by_eV": {"HSE06": 0.09}, "net_spin_μB": 1, "structure": "One N lies 0.76 Å from a 4-fold site of C, with 1 C at 1.35 Å and 2 Si at 1.72 Å. One As lies on a 4-fold site of Si, with 4 C at 1.83 to 1.92 Å. Those two atoms are 2.59 Å apart. Of the host's other atoms, these have drawn apart: Si–C from 1.88 to 2.52 Å and Si–C from 1.88 to 2.50 Å. Its largest moments, in μB, are 0.64 on C."}}, {"method": "HSE06, with r²SCAN's change to the finer mesh in its energy", "charge": 0, "stable_for_fermi_levels_eV": [1.65, 3.14], "net_spin_μB": 0, "structure": "One N lies between the sites, with 1 C at 1.42 Å and 3 Si at 1.65 to 2.02 Å. One As lies on a 4-fold site of Si, with 4 C at 1.87 to 1.93 Å. Those two atoms are 2.50 Å apart. Of the host's other atoms, these have drawn apart: Si–C from 1.89 to 2.71 Å.", "energy_eV": {"HSE06": -4598.427}, "of_which_Kumagai_Oba_correction_eV": 0, "nearest_atoms": ["N 0.97 -0.78 0.16", "As -0.97 0.78 -0.16", "C 0.64 0.13 -0.87", "Si 0.71 -2.40 0.08", "C -0.92 2.55 -0.78", "C -2.46 -0.27 -0.76", "C -0.88 0.63 1.75", "Si 2.24 0.70 -0.09", "Si 0.73 -0.37 2.13", "C 0.67 -2.29 1.95", "C 2.26 0.70 1.80"], "next_state_found": {"method": "HSE06, with r²SCAN's change to the finer mesh in its energy", "higher_by_eV": {"HSE06": 0.03}, "net_spin_μB": 0, "structure": "One N lies between the sites, with 1 C at 1.42 Å, 2 Si at 1.64 to 1.99 Å and 1 As at 2.08 Å. One As lies on a 4-fold site of Si, with 4 C at 1.94 to 2.09 Å and 1 N at 2.08 Å. Those two atoms are 2.08 Å apart. Of the host's other atoms, these have drawn apart: Si–C from 1.89 to 2.74 Å."}}, {"method": "HSE06, with r²SCAN's change to the finer mesh in its energy", "charge": -1, "stable_for_fermi_levels_eV": null, "net_spin_μB": 1, "structure": "One N lies between the sites, with 1 C at 1.43 Å, 1 As at 1.75 Å and 2 Si at 1.97 to 2.09 Å. One As lies 0.59 Å from a 4-fold site of Si, with 1 N at 1.75 Å and 3 C at 1.93 to 1.98 Å. Those two atoms are 1.75 Å apart. Its largest moments, in μB, are 0.20 on As and 0.15 on C.", "energy_eV": {"HSE06": -4594.815}, "of_which_Kumagai_Oba_correction_eV": 0.037}, {"method": "HSE06, with r²SCAN's change to the finer mesh in its energy", "charge": -2, "stable_for_fermi_levels_eV": null, "net_spin_μB": 0, "structure": "One N lies between the sites, with 1 C at 1.42 Å, 1 As at 1.76 Å and 1 Si at 1.79 Å. One As lies 0.63 Å from a 4-fold site of Si, with 1 N at 1.76 Å, 3 C at 1.98 to 2.03 Å and 2 Si at 2.63 to 2.64 Å. Those two atoms are 1.76 Å apart.", "energy_eV": {"HSE06": -4591.421}, "of_which_Kumagai_Oba_correction_eV": 0.4}], "search": {"charges_tried": [-2, -1, 0, 1, 2, 3, 4], "r2SCAN_relaxations_in_the_small_cell": 457, "r2SCAN_relaxations_in_the_main_cell": 51, "HSE06_relaxations": 32}, "host_crystal": {"lattice": "relaxed in r²SCAN", "primitive_cell_Å": ["3.0775 0.0000 0.0000", "-1.5388 2.6652 0.0000", "0.0000 0.0000 10.0765"], "atoms_Å": ["Si 0.0000 0.0000 10.0762", "Si 0.0000 0.0000 5.0380", "Si 0.0000 1.7768 2.5194", "Si 1.5388 0.8884 7.5577", "C 0.0000 0.0000 1.8885", "C 0.0000 0.0000 6.9268", "C 0.0000 1.7768 4.4143", "C 1.5388 0.8884 9.4526"], "static_permittivity_in_r2SCAN_xx_yy_zz": [9.7, 9.7, 10.4], "supercells": {"small": {"atoms": 96, "nearest_image_Å": 10.7}, "main": {"atoms": 160, "nearest_image_Å": 12.3, "matrix": [[0, 4, 0], [2, -1, -1], [-5, -2, 0]], "k_point": [0.188, 0.145, 0.25]}, "large": {"atoms": 320, "nearest_image_Å": 15.9}}}, "notes_on_the_results": {"notes_with_values_in_HSE06_unless_they_name_another_method": ["In r²SCAN, at some Fermi levels, the atoms of N_i are lower as another defect of charge +3, which isn't counted. There: One N lies on a 4-fold site of C, with 4 Si at 1.82 to 1.93 Å. One C lies 0.66 Å from a 4-fold site of C, with 1 C at 1.26 Å and 2 Si at 1.88 Å. Those two atoms are 3.87 Å apart. Of the host's other atoms, these have drawn apart: Si–C from 1.88 to 2.61 Å and Si–C from 1.88 to 2.61 Å."]}, "run_times": ["search of many r²SCAN relaxations, four at a time, in the small cell, 11 runs (96 to 97 atoms): 611 to 2,007 s each on 16 vCPUs (AMD EPYC, Intel Xeon).", "r²SCAN relaxation, in the main cell, 52 runs: 28 to 174 s each on 8 vCPUs (AMD EPYC).", "HSE06 band edges, in the primitive cell (8 atoms): 8 s on 32 vCPUs (AMD EPYC).", "r²SCAN band edges, in the primitive cell, 2 runs (8 atoms): 6 to 10 s each on 32 vCPUs (AMD EPYC).", "HSE06 relaxation, in the main cell, 33 runs: 5 to 19 s each on one H100.", "r²SCAN single point, in the main cell on 2×2×2 k-points, 40 runs: 27 to 111 s each on 16 vCPUs (AMD EPYC, Intel Xeon).", "r²SCAN single point, in the main cell, 19 runs: 20 to 55 s each on 8 vCPUs (AMD EPYC).", "r²SCAN relaxation, in the large cell: 31 s on 32 vCPUs (AMD EPYC).", "r²SCAN relaxation, in the large cell, 3 runs: 5 to 6 s each on one H100."]}